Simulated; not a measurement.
{"formula": "Na2Ti2Si2O9", "space_group": "Pbcn", "property": "effective masses", "method": {"name": "r²SCAN without spin–orbit coupling or phonons, as the bare bands' conductivity masses, averaged over each edge's carriers at 300 K", "program": "The DFT code and BoltzTraP2 26.3.1"}, "notes": ["A carrier's mass is the harmonic mean over directions.", "The distance to the next band is the least at one k-point, among the states within 0.1 eV of the edge.", "A density-of-states mass gives the effective density of states at 300 K, and can lie under the conductivity mass where a band isn't parabolic.", "Values are capped at 50 mₑ. A heavier mass is only rough, and the interpolation's noise can make it far too light.", "Coordinates of k are in the reciprocal axes of the conventional cell.", "The remaining notes are on the crystal's structure and ground state.", "In a wide-gap oxide of Ti, V, Nb, Ta, Mo or W, the gap in r²SCAN is typically 0 to 15% below the measured edge of absorption, by our tests."], "caution": "Some of these results are doubtful; see the notes after them.", "values": {"electron_mass_mₑ": 14, "electron_masses_by_direction_mₑ": {"along a": 9.2, "along b": 12, "along c": "over 50"}, "electron_density_of_states_mass_mₑ": 9.6, "effective_density_of_conduction_states_at_300_K_per_cm3": 7.4e+20, "conduction_bottom_at": "Γ", "distance_to_the_next_conduction_band_eV": 0.0, "hole_mass_mₑ": 7.5, "hole_masses_by_direction_mₑ": {"along c": 5.8, "along a": 6.5, "along b": 14}, "hole_density_of_states_mass_mₑ": 15, "effective_density_of_valence_states_at_300_K_per_cm3": 1.4e+21, "valence_top_at": "zone-boundary point k = (0, 0.5, 0)", "distance_to_the_next_valence_band_eV": 0.0}, "structure": {"cell": {"a": 8.691, "b": 5.229, "c": 14.486}, "sites": [["Na", "8d", 0.062, 0.1416, 0.1538], ["Ti", "8d", 0.1515, 0.3686, 0.8304], ["Si", "8d", 0.1579, 0.298, 0.527], ["O", "4c", 0, 0.505, 0.25], ["O", "8d", 0.0079, 0.2562, 0.927], ["O", "8d", 0.1659, 0.2984, 0.4157], ["O", "8d", 0.1817, 0.0575, 0.7764], ["O", "8d", 0.2343, 0.437, 0.0676]], "relaxed_in": "r²SCAN", "starting_structure": "a measured one from the Crystallography Open Database"}, "ground_state": {"method": "r²SCAN", "program": "dft", "energy_above_hull_meV_per_atom": 0, "magnetic_order": "none"}, "notes_on_the_results": {"notes": ["Electrons, whose edge lies at Γ: 9.22 mₑ along a, 11.6 along b and 69 along c, with a harmonic mean of 14.3. Their density-of-states mass, with all bands and valleys, is 9.56 mₑ. At the edge's own wavevector, the next band lies 0.03 eV higher. Among the states within 0.1 eV of the edge, that vertical distance falls to zero.", "Two bands meet at the valence top, to within 5 meV."], "on_the_method": {"known_error": "We have no test on bands as narrow as its electrons' and holes', whose masses depend strongly on the functional, and whose real carriers often hop as small polarons."}}, "run_times": {"this_property": ["r²SCAN single point with band energies, 6 runs (60 atoms, 16 k-points): from 11 s (bands at 1 k-point) to 3.0 min (bands at 320 k-points) on 16 vCPUs (AMD EPYC), summing to 8.5 min.", "BoltzTraP2, band interpolation and Boltzmann transport (60 atoms, 24 bands, 352 irreducible k-points): 5 s on 4 vCPUs (AMD EPYC).", "Together these used 2.3 vCPU-hours."]}}